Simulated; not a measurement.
{"series": "iPr-dad* → CH3CH(CH2)NCHCHNCH(CH3)CH3* + H* (iPr-dad is 1,4-diisopropyl-1,4-diazabutadiene, C8H16N2), on the clean faces of conductors", "what_changes": "the face", "about": "These values are gathered from the members' own records, and the series may have further members that aren't given here. A pair of members is compared in the methods that have both. The methods disagree on it if two put it in opposite orders, each by more than any stated margin, and it's otherwise too close to tell if one is within that margin. Signs are counted likewise. A percentage is null where the mean size is within the margin. Agreement between methods doesn't show that they're right.", "quantities": [{"quantity": "the reaction's energy, in eV", "methods_and_checks": ["Plane-wave PAW DFT. rev-vdW-DF2 made the structures and vibrations, from starts that learned potentials proposed, and r²SCAN+rVV10, optB88-vdW and RPBE are single points on those structures. optB88-vdW is close kin to rev-vdW-DF2, so their agreement shows little, and RPBE has no dispersion, so it binds large fragments too weakly. A star marks what is adsorbed. Each fragment is alone in its cell on a clean face, where a film that grows is crowded and rough. Energies are electronic, with no zero-point energy unless they say so. Against 9 binding energies of H, O and small molecules on Ru, Rh and Ir, derived from measurements, the mean absolute error was 0.33 eV (29% of the mean size) in rev-vdW-DF2, 0.49 (43%) in r²SCAN+rVV10, 0.33 (29%) in optB88-vdW and 0.29 (25%) in RPBE. In rev-vdW-DF2, all of them were too strong. RPBE's error is mostly that of NH₃ and two alkanes, which it binds too weakly or not at all. In rev-vdW-DF2, 7 differences between them of over 0.2 eV (0.61 on average) were 25% off, and 100% had the right sign. So rev-vdW-DF2 missed our pass mark (0.2 eV and 25%, with differences under 50% off and 85% right in sign). Trends between faces are barely tested. No measured case had a halogen, a precursor or a large ligand, or was on Mo or a compound."], "members": [{"member": "NiAl(100)", "rev-vdW-DF2": -0.58, "r²SCAN+rVV10": -0.69, "optB88-vdW": -0.6, "RPBE": -0.53}, {"member": "δ-Ni₂Si(100)", "rev-vdW-DF2": 0.76, "r²SCAN+rVV10": 0.81, "optB88-vdW": 0.74, "RPBE": 0.62}], "agreement": {"margin": 0.05, "all methods but RPBE": {"on_each_member's_sign": {"agree": 2, "disagree": 0}, "on_each_pair's_order": {"agree": 1, "disagree": 0}}, "all methods": {"on_each_member's_sign": {"agree": 2, "disagree": 0}, "on_each_pair's_order": {"agree": 1, "disagree": 0}}, "r²SCAN+rVV10 against rev-vdW-DF2": {"on_each_member's_sign": {"agree": 2, "disagree": 0}, "on_each_pair's_order": {"agree": 1, "disagree": 0}, "mean_difference": -0.03, "mean_absolute_difference_as_percent_of_the_mean_size": 11.9, "mean_absolute_difference_in_changes_between_members_as_percent_of_their_mean_size": 11.9}, "optB88-vdW against rev-vdW-DF2": {"on_each_member's_sign": {"agree": 2, "disagree": 0}, "on_each_pair's_order": {"agree": 1, "disagree": 0}, "mean_difference": -0.02, "mean_absolute_difference_as_percent_of_the_mean_size": 3.0, "mean_absolute_difference_in_changes_between_members_as_percent_of_their_mean_size": 0.0}, "RPBE against rev-vdW-DF2": {"on_each_member's_sign": {"agree": 2, "disagree": 0}, "on_each_pair's_order": {"agree": 1, "disagree": 0}, "mean_difference": -0.045, "mean_absolute_difference_as_percent_of_the_mean_size": 14.2, "mean_absolute_difference_in_changes_between_members_as_percent_of_their_mean_size": 14.2}}}, {"quantity": "the barrier, as the rise from the reactants to the highest of them, the top and the products, in eV", "methods_and_checks": ["Plane-wave PAW DFT. rev-vdW-DF2 made the structures and vibrations, from starts that learned potentials proposed, and r²SCAN+rVV10, optB88-vdW and RPBE are single points on those structures. optB88-vdW is close kin to rev-vdW-DF2, so their agreement shows little, and RPBE has no dispersion, so it binds large fragments too weakly. A star marks what is adsorbed. Each fragment is alone in its cell on a clean face, where a film that grows is crowded and rough. Energies are electronic, with no zero-point energy unless they say so. Against 15 barriers of small molecules on Ru, Rh, Ir and NiAl, derived from measurements (three are those of functionals that match molecular beams, one of them RPBE), the mean absolute error was 0.41 eV (46% of the mean size) in rev-vdW-DF2, 0.50 (55%) in r²SCAN+rVV10, 0.35 (39%) in optB88-vdW and 0.16 (18%) in RPBE. On average rev-vdW-DF2 put the 7 from the gas 0.56 eV (77%) too low, the 5 splittings on the surface 0.29 eV (31%) too low and the 3 recombinations 0.28 eV (22%) too high. In rev-vdW-DF2, 29 differences between them of over 0.2 eV (0.87 on average) were 58% off, and 86% had the right sign. So rev-vdW-DF2 missed our pass mark (0.2 eV and 25%, with differences under 50% off and 85% right in sign). RPBE met it. Trends between faces are barely tested. No measured case had a halogen, a precursor or a large ligand, or was on Mo or a silicide."], "members": [{"member": "NiAl(100)", "rev-vdW-DF2": 1.31, "r²SCAN+rVV10": 1.3, "optB88-vdW": 1.41, "RPBE": 1.35}, {"member": "δ-Ni₂Si(100)", "rev-vdW-DF2": 1.18, "r²SCAN+rVV10": 1.36, "optB88-vdW": 1.15, "RPBE": 1.18}], "agreement": {"margin": 0.05, "all methods but RPBE": {"on_each_member's_sign": {"agree": 2, "disagree": 0}, "on_each_pair's_order": {"agree": 0, "disagree": 1}}, "all methods": {"on_each_member's_sign": {"agree": 2, "disagree": 0}, "on_each_pair's_order": {"agree": 0, "disagree": 1}}, "r²SCAN+rVV10 against rev-vdW-DF2": {"on_each_member's_sign": {"agree": 2, "disagree": 0}, "on_each_pair's_order": {"agree": 0, "disagree": 1}, "mean_difference": 0.085, "mean_absolute_difference_as_percent_of_the_mean_size": 7.6, "mean_absolute_difference_in_changes_between_members_as_percent_of_their_mean_size": 146.2}, "optB88-vdW against rev-vdW-DF2": {"on_each_member's_sign": {"agree": 2, "disagree": 0}, "on_each_pair's_order": {"agree": 1, "disagree": 0}, "mean_difference": 0.035, "mean_absolute_difference_as_percent_of_the_mean_size": 5.2, "mean_absolute_difference_in_changes_between_members_as_percent_of_their_mean_size": 100.0}, "RPBE against rev-vdW-DF2": {"on_each_member's_sign": {"agree": 2, "disagree": 0}, "on_each_pair's_order": {"agree": 1, "disagree": 0}, "mean_difference": 0.02, "mean_absolute_difference_as_percent_of_the_mean_size": 1.6, "mean_absolute_difference_in_changes_between_members_as_percent_of_their_mean_size": 30.8}}}]}